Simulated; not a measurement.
{"formula": "SrZr0.25Ru0.75O3", "space_group": "Pnma", "property": "random alloy", "of": {"alloy": "SrZr1-xRuxO3", "x": 0.75}, "method": {"name": "r²SCAN on a special quasirandom cell of 80 atoms, at 0 K and without the entropy of mixing", "program": "The DFT code, and icet 4.0 for the arrangement", "known_error": "We have no test on such alloys, and in our tests on eight alloys of two metals, the mixing energy missed the measured or fitted one by 17 meV per atom on average, and by 48 in Cu–Au."}, "notes": ["In our tests two codes' mixing energies differed by up to 1.3 meV per atom, which here would be 0.03 eV in the interaction parameter.", "In our tests on metals, r²SCAN made strong magnets' moments 14% too large on average, and gave moments to many that have no magnetic order, which can also shift a mixing energy.", "Without a U, r²SCAN's gap in a compound with moments on an open d shell can be several times too narrow, or missing.", "Spin–orbit coupling is left out, though it is strong on Ru, and can change or remove the moments, and with them the order and any gap.", "The cell holds only 4 Zr atoms, so it is a rough stand-in for a random alloy.", "The distances are means over each shared site's 6 nearest atoms.", "The formation energy is relative to fcc Sr (ferromagnetic in r²SCAN, unlike the real metal; the moments lower that metal by about 8 meV per Sr atom), hcp Ru, ω-Zr (lower in r²SCAN than its usual form) and O₂ molecules."], "values": {"mixing_energy_meV_per_atom": 0.1, "interaction_parameter_eV_per_shared_site": 0.003, "formation_energy_eV_per_atom": -2.437, "net_spin_moment_μB_per_atom": 0.3, "mean_sizes_of_spin_moments_in_atomic_spheres_μB": {"Ru": 1.12, "O": 0.12}, "density_g_per_cm3": 6.19, "volume_Å3_per_atom": 12.56, "volume_above_vegards_law_percent": 0.0, "mean_nearest_neighbour_distances_Å": {"Zr–O": 2.07, "Ru–O": 2.0}}, "structure": {"cell": {"a": 5.614, "b": 7.937, "c": 5.636}, "sites": [["Sr", "4c", 0.0207, 0.25, 0.4966], [{"Zr": 0.25, "Ru": 0.75}, "4a", 0, 0, 0], ["O", "4c", 0.4942, 0.25, 0.5555], ["O", "8d", 0.2231, 0.5288, 0.7233]], "relaxed_in": "r²SCAN", "starting_structure": "one between the relaxed SrZrO3 and SrRuO3, both begun in the structure of SrZrO3, which is a measured one from the Crystallography Open Database"}, "ground_state": {"method": "r²SCAN", "program": "dft", "energy_above_hull_meV_per_atom": 0}, "notes_on_the_results": {"notes": ["The cell has no gap in r²SCAN, so HSE06 wasn't run.", "The mixing energy takes the end members on the cell's own k-points, and would be 0.1 meV per atom with them on their usual meshes. In our tests on small cells of metals, the k-points left errors of up to 4 meV per atom in the mixing energy.", "The cell's spins were started in the ferromagnetic order that was found for SrRuO3. No other start was tried, so a lower state may exist, and a real alloy's spins may be disordered. The mixing energy is taken from each end member's own lowest state, which for SrZrO3 has no moments.", "The structure is the supercell's average, in SrZrO3's symmetry, and the atoms lie up to 0.13 Å from its sites. A learned potential took the relaxation's first steps, and DFT finished it."]}, "run_times": {"this_property": ["r²SCAN single point, 2 runs (20 atoms): 14 s (150 k-points) and 18 s (36 k-points, spin-polarised) on 4 vCPUs.", "r²SCAN relaxation (20 atoms, 36 k-points, 4 steps): 3 s on one H100 GPU.", "r²SCAN single point with band energies, 3 runs (20 atoms, 36 k-points): from 15 s (bands at 7 k-points) to 18 s (bands at 33 k-points) on 4 vCPUs, summing to 49 s.", "The learned potential PET-MAD, first guess at the structure, which DFT may not use (20 atoms): 13 s on 4 vCPUs (AMD EPYC).", "r²SCAN single point, 4 runs (20 atoms): from 18 s (72 k-points, light settings) to 30 s (90 k-points, spin-polarised, light settings) on 4 vCPUs (Intel Xeon), summing to 1.7 min.", "r²SCAN single point, 27 runs: from 10 s (20 atoms, 72 k-points, spin-polarised, light settings) to 19 min (80 atoms, 5×5×5 k-mesh, spin-polarised) on 16 vCPUs, summing to 39 min.", "r²SCAN relaxation, 8 runs (spin-polarised): from 24 s (20 atoms, 150 k-points, 5 steps) to 20 min (80 atoms, 60 k-points, 6 steps) on 16 vCPUs (Intel Xeon), summing to 40 min.", "r²SCAN single point with band energies, 4 runs (20 atoms, 392 k-points, spin-polarised): from 18 s (bands at 176 k-points) to 36 s (bands at 40 k-points) on 16 vCPUs, summing to 2.0 min.", "The learned potential PET-OMat, relaxations of the shaken end members, with the choice of their supercell (80 atoms): 36 s on 4 vCPUs (AMD EPYC).", "icet and the learned potential PET-OMat, search for a special quasirandom structure, and its relaxation to start DFT from (80 atoms): 24 s on 4 vCPUs (AMD EPYC).", "Together these used 22 vCPU-hours and 3 s of an H100.", "Its runs, timed or not, include those on its pure end members."]}}